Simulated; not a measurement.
{"formula": "MgNiAs", "space_group": "Pnma", "property": "plasma frequency and Fermi velocity", "method": {"name": "r²SCAN", "program": "The DFT code and BoltzTraP2 26.3.1", "known_error": "In our tests on 28 metals, its plasma frequencies missed the measured ones by 13% in the median and were mostly too high, most of all in the magnets Fe and FeSn, at 1.7 and 2.6 times the measured."}, "notes": ["BoltzTraP2 interpolated the bands from 495 irreducible k-points. The sums over the Fermi surface are at 300 K, without spin–orbit coupling. The plasma frequency is Drude's, unscreened. All electrons are taken to have one mean free path λ, which isn't calculated. Correlations that make electrons heavier are left out."], "caution": "The crystal's structure or ground state is in some doubt; see the notes after the results.", "structure": {"cell": {"a": 6.459, "b": 3.987, "c": 6.967}, "sites": [["Mg", "4c", 0.006, 0.25, 0.1909], ["Ni", "4c", 0.1537, 0.25, 0.5652], ["As", "4c", 0.281, 0.25, 0.8896]], "relaxed_in": "r²SCAN", "starting_structure": "a calculated one from the Alexandria database"}, "values": {"plasma_frequency_eV": 3.8, "rms_fermi_velocity_1e5_m_per_s": 4.26, "resistivity_times_mean_free_path_1e-16_ohm_m2": 15.2, "lowest_plasma_frequency_eV": 2.36, "highest_plasma_frequency_eV": 5.18, "resistivity_times_mean_free_path_along_best_axis_1e-16_ohm_m2": 8.08, "resistivity_times_mean_free_path_along_worst_axis_1e-16_ohm_m2": 37.9}, "ground_state": {"method": "r²SCAN", "program": "dft", "energy_above_hull_meV_per_atom": 27, "magnetic_order": "none"}, "notes_on_the_results": {"notes": ["The plasma frequency is 5.18 eV along b, 3.29 along c and 2.36 along a, with a root mean square of 3.80. On their own k-mesh, these sums have 0.45 states per eV and atom at the Fermi level.", "The resistivity times λ is 8.08 × 10⁻¹⁶ Ω m² along b, 21.2 along c and 37.9 along a, with a harmonic mean of 15.2.", "The remaining notes are on the crystal's structure and ground state.", "Another structure of this formula, one from OQMD in space group P4/nmm, lies 16 meV per atom below the crystal."]}, "run_times": {"this_property": ["r²SCAN single point with band energies, 5 runs (12 atoms, 224 k-points): from 15 s (bands at 81 k-points) to 56 s (bands at 320 k-points) on 16 vCPUs (Intel Xeon), summing to 2.4 min.", "BoltzTraP2, band interpolation and Boltzmann transport, 3 runs (12 atoms, 6 bands): from 4 s (204 irreducible k-points) to 5 s (495 irreducible k-points) on 4 vCPUs (Intel Xeon), summing to 14 s.", "Together these used 40 vCPU-minutes."]}}